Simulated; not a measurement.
{"formula": "CsRb2SiF7", "space_group": "P4/mbm", "property": "vacancy", "of": {"defect": "Rb vacancy", "charge": 0}, "method": {"name": "r²SCAN supercell, relaxed in a fixed cell", "program": "dft", "known_error": "In 25 pure metals the vacancy's energy was 0.3 eV from the measured one on average and up to 1.1 eV off, and five vacancies other than O's in compounds with a gap were 0.2 to 1.1 eV too low; no alloy or metallic compound was checked, and of magnetic compounds only two oxides, whose O vacancies were 0.3 and 0.9 eV too high."}, "notes": ["It is in a supercell of 88 atoms that repeats every 11.7 Å.", "In the compound the chemical potential of Rb is at most its element's, and wherever it is lower, the vacancy costs less by as much.", "Only the neutral defect was calculated, though in a crystal with a gap a charged one may cost less.", "The remaining notes are on the crystal's structure and ground state.", "The gap of a halide in r²SCAN is typically 25 to 35% too narrow, by our tests."], "caution": "Some of these results are doubtful; see the notes after them.", "values": {"formation_energy_with_its_atom_put_in_its_element_eV": 5.53, "the_same_with_no_atom_moved_eV": 6.23, "element_as": "bcc Rb (space group Im-3m)", "change_of_net_moment_muB": null}, "structure": {"cell": {"a": 8.031, "c": 5.859}, "sites": [["Cs", "2a", 0, 0, 0], ["Rb", "4h", 0.1935, 0.6935, 0.5], ["Si", "2d", 0, 0.5, 0], ["F", "2b", 0, 0, 0.5], ["F", "4g", 0.1488, 0.6488, 0], ["F", "8k", 0.3948, 0.8948, 0.2068]], "relaxed_in": "r²SCAN", "starting_structure": "a measured one from the Crystallography Open Database"}, "ground_state": {"method": "r²SCAN", "program": "dft", "energy_above_hull_meV_per_atom": 0, "magnetic_order": "none"}, "notes_on_the_results": {"notes": ["Relaxing moves the nearest atoms: 10 F by 0.03 to 0.31 Å outwards.", "It has no moment in this cell, where both spins share an odd number of electrons equally, though a lone vacancy would have at least one unpaired. A state with 1.0 μB lies 0.12 eV lower in this cell. It was set aside, since it lies higher once each has its estimated correction for band filling. That estimate is rough for such a vacancy, so its moment is unsure. The crystal's gap in r²SCAN is 6.63 eV, and the vacancy leaves 1.0 holes in the valence band or near it. Electrons or holes crowd the band of so small a cell, and an estimate of that, 0.71 eV, has been taken off the energy. Even so, the vacancy's energy can lie 0.5 eV from a lone one's.", "Many real oxides, nitrides and halides trap a hole on one or two anions beside a cation's vacancy, and a functional without exact exchange tends to spread it. So such a vacancy's empty levels may lie much deeper in the gap, and nothing here shows that it is a shallow acceptor.", "A learned potential (PET-OMat) gave DFT its first guess, and found no other low minimum by pushing the atoms around this vacancy. From the undistorted crystal, DFT reached the same energy."]}, "run_times": {"this_property": ["The learned potential PET-OMat, relaxations of a supercell with a vacancy (87 atoms, 1 defect position): 3.2 min on 16 vCPUs (AMD EPYC).", "r²SCAN relaxation in a fixed cell, 5 runs (4 k-points): from 24 s (88 atoms, 5 steps) to 58 s (87 atoms, spin-polarised, 2 steps) on 16 vCPUs (Intel Xeon), summing to 3.0 min.", "r²SCAN single point, 5 runs (87 atoms): from 44 s (4 k-points, spin-polarised) to 2.3 min (3×3×3 k-mesh) on 16 vCPUs, summing to 5.8 min.", "r²SCAN single point, 3 runs: from 10 s (22 atoms, 16 k-points) to 89 s (87 atoms, 4 k-points) on 4 vCPUs (Intel Xeon), summing to 1.9 min.", "Together these used 3.4 vCPU-hours.", "Its runs, timed or not, include those on the perfect crystal, but not any shared ones behind its element's energy."]}}